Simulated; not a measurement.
{"formula": "Ta5Nb7", "space_group": "Cmmm", "property": "plasma frequency and Fermi velocity", "method": {"name": "r²SCAN", "program": "The DFT code and BoltzTraP2 26.3.1", "known_error": "In our tests on 28 metals, its plasma frequencies missed the measured ones by 13% in the median and were mostly too high, most of all in the magnets Fe and FeSn, at 1.7 and 2.6 times the measured."}, "notes": ["BoltzTraP2 interpolated the bands from 7840 irreducible k-points. The sums over the Fermi surface are at 300 K, without spin–orbit coupling. The plasma frequency is Drude's, unscreened. All electrons are taken to have one mean free path λ, which isn't calculated. Correlations that make electrons heavier are left out."], "structure": {"cell": {"a": 6.61, "b": 19.824, "c": 3.301}, "sites": [["Ta", "2a", 0, 0, 0], ["Ta", "4f", 0.25, 0.25, 0.5], ["Ta", "4i", 0, 0.165, 0], ["Nb", "2b", 0.5, 0, 0], ["Nb", "4i", 0, 0.333, 0], ["Nb", "8q", 0.248, 0.4165, 0.5]], "relaxed_in": "r²SCAN", "starting_structure": "a calculated one from the Alexandria database"}, "values": {"plasma_frequency_eV": 7.4, "rms_fermi_velocity_1e5_m_per_s": 5.38, "resistivity_times_mean_free_path_1e-16_ohm_m2": 5.11, "lowest_plasma_frequency_eV": 6.55, "highest_plasma_frequency_eV": 7.86, "resistivity_times_mean_free_path_along_best_axis_1e-16_ohm_m2": 4.4, "resistivity_times_mean_free_path_along_worst_axis_1e-16_ohm_m2": 6.78}, "ground_state": {"method": "r²SCAN", "program": "dft", "energy_above_hull_meV_per_atom": 3, "magnetic_order": "none"}, "notes_on_the_results": {"notes": ["The plasma frequency is 7.86 eV along c, 7.71 along a and 6.55 along b, with a root mean square of 7.40. On their own k-mesh, these sums have 1.30 states per eV and atom at the Fermi level.", "The resistivity times λ is 4.40 × 10⁻¹⁶ Ω m² along c, 4.71 along a and 6.78 along b, with a harmonic mean of 5.11."]}, "run_times": {"this_property": ["r²SCAN single point with band energies, 19 runs (12 atoms, 192 k-points): from 8 s (bands at 68 k-points) to 42 s (bands at 1,120 k-points) on 16 vCPUs, summing to 9.4 min.", "BoltzTraP2, band interpolation and Boltzmann transport, 5 runs (12 atoms, 17 bands): from 9 s (68 irreducible k-points) to 51 s (2,916 irreducible k-points) on 4 vCPUs (Intel Xeon), summing to 94 s.", "BoltzTraP2, band interpolation and Boltzmann transport (12 atoms, 17 bands, 7,840 irreducible k-points): 3.3 min on 32 vCPUs (AMD EPYC).", "Together these used 4.4 vCPU-hours."]}}